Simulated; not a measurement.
{"property": "adsorption energy beyond DFT", "adsorbate": "AlMe3", "adsorbate_name": "trimethylaluminium", "adsorbate_formula": "C3H9Al", "surface": "a free monolayer of WSe₂", "series": ["Adsorption of the methylaluminium chlorides on a free monolayer of WSe₂, changing the number of Cl", "Adsorption of compounds of Al on a free monolayer of WSe₂, changing the ligands", "Adsorption of the compounds MMe3 on a free monolayer of WSe₂, changing the central atom M", "Adsorption of AlMe3 on layered materials, changing the material"], "definition": "The energy of the slab with one adsorbate, less those of the relaxed clean slab and the free adsorbate, so that a negative one means binding. It has no zero-point, thermal or spin–orbit term.", "slab": "The sheet has the bulk crystal's lattice, and one atom is held so that it can't drift. Its cell has 32 Se and 16 W, and one adsorbate on one side, which is 0.66 per nm².", "structures": "A value beyond DFT is from single points on r²SCAN+rVV10's lattice and structures, and not at its own minimum. The structure with the adsorbate is the lowest found in which it stays whole, from poses that learned potentials proposed. Its Al is near enough to the surface's Se for a long or partial bond.", "methods": {"RPA": "Exact exchange and the RPA's correlation on PBEsol's orbitals, with PAW, cutoffs of 570 eV for the orbitals and 200 eV for the response, and the DFT code's own corrections for that cutoff and for the mesh. It takes the whole slab, without spin, in a cell 18 Å high, with the k-point (0.5, 0.5), and the free adsorbate in a box. rSE adds renormalised single excitations.", "the functionals": "Plane-wave PAW DFT, with a dipole correction and Gaussian smearing of 0.01 eV, extrapolated to none. r²SCAN+rVV10 relaxed the slabs at a cutoff of 570 eV with a shifted 2×2 mesh. rev-vdW-DF2, RPBE-D3, HSE06-D3 and ωB97M-V are self-consistent single points on those structures, at 510 eV (570 for ωB97M-V). D3 is the dftd3 library's, with zero damping for RPBE and Becke–Johnson damping for HSE06. The free adsorbate is in a box, at Γ, relaxed from a conformer that the learned potential OrbMol chose. The DFT code's cutoffs are the middle of a smooth edge, and its single points have its search for lower electronic states. The slab's runs have no spin, and that with the adsorbate was tested for a magnetic state."}, "known_errors": {"beyond DFT": "This sort of face and adsorbate is unchecked against measurements. In 76 adsorptions on covalent faces, mostly weak ones (with a median of 0.4 eV), correcting a cluster to CCSD(T) moved RPA+rSE by 0.03 eV (6%) on average, and the RPA alone lay 0.09 eV (17%) from the result. In tests of convergence alone, a finer mesh or a higher response cutoff moved the RPA by 0.01 eV (1%) on average.", "the functionals": "Against 9 measured energies of hydrocarbons, N₂ and CO on graphite or graphene, r²SCAN+rVV10 passed our check. It missed them by 0.01 eV on average (3% of their mean), and changes between like cases by 0.02 eV (7%). The other methods' errors in the energies were 6% in rev-vdW-DF2 and 6% in RPBE-D3. None of those adsorbates had Al, so this case counts as unchecked. In 76 adsorptions of molecules on silicon and, less often, its oxide and nitride, mostly weak ones, the mean differences from our values corrected to CCSD(T) were 8% (0.05 eV) for r²SCAN+rVV10, 10% for rev-vdW-DF2, 12% for ωB97M-V, 15% for RPBE-D3 and 17% for HSE06-D3. In 70 random cases, two searches that were at least as thorough as this one differed by over 0.05 eV in five (by up to 1.2 eV, or about 50%), and in a sixth only one of them found a minimum with the molecule whole. So a lower structure is missed in a few per cent or more. In 25 cases, 1.3 to 2 times the area moved the energy by 0.02 eV on average (1%), and 0.19 at most. In 27 cases on nine crystalline faces, a slab half as thick again moved it by 0.01 eV on average (1%) and 0.08 at most, but on rutile TiO₂(110) the thickness moved it by up to 0.3 eV (12%)."}, "notes": ["The energies count from a single molecule, but its vapour can be largely dimers or larger clusters, from which it would bind less strongly."], "adsorption_energy_eV": {"RPA+rSE": -0.52, "RPA": -0.41, "r²SCAN+rVV10": -0.54, "rev-vdW-DF2": -0.49, "RPBE-D3": -0.63, "HSE06-D3": -0.83, "ωB97M-V": -0.62}, "agreement": "All the methods agree on the sign.", "parts_of_RPA+rSE_eV": {"without_correlation": 0.57, "RPA_correlation": -0.98, "single_excitations": -0.11}, "structure": {"about": "In Å, from the slab's nearest atom, with z along the outward normal.", "cell_ang": [[13.2, 0.0, 0.0], [-6.6, 11.431, 0.0], [0.0, 0.0, 24.0]], "adsorbate": ["Al 0.01 -0.01 2.97", "C 1.93 0.28 3.23", "H 2.33 1.16 2.72", "H 2.56 -0.57 2.96", "H 2.08 0.46 4.30", "C -1.20 1.52 3.23", "H -2.16 1.42 2.73", "H -0.77 2.48 2.96", "H -1.42 1.56 4.31", "C -0.70 -1.81 3.23", "H -1.76 -1.93 2.97", "H -0.14 -2.60 2.72", "H -0.62 -2.03 4.31"], "nearest_atoms_of_the_slab": ["Se 0.00 0.00 0.00", "Se 3.31 0.00 -0.01", "Se -1.66 -2.87 -0.01", "Se -1.65 2.87 -0.01", "Se 1.66 -2.86 0.00", "Se 1.65 2.86 0.00", "Se -3.31 0.00 0.00", "Se 0.00 -5.72 -0.01", "Se 4.95 2.86 -0.01", "Se -4.95 2.86 -0.01"]}, "run_times": ["the RPA on PBEsol's orbitals, in the DFT code, 2 runs (48 to 61 atoms): 45 to 48 s each on one H200.", "the RPA on PBEsol's orbitals, for the free adsorbate, in the DFT code (13 atoms): 27 s on one H100."]}